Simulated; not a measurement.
{"formula": "Ca2MgIn6", "space_group": "P6/mmm", "property": "Bader charges", "method": {"name": "r²SCAN, with Bader's analysis of the density", "program": "our DFT code", "known_error": "In our tests on over 100 crystals, our DFT code's and VASP's mean charges of an element differed by 0.01 e in the median, and by about 0.3 e at most, in perchlorates, where our DFT code's match a calculation with all the electrons."}, "notes": ["A Bader charge is not an oxidation state: in a salt it's usually smaller, and in an alloy it also counts how the atoms share the space.", "Our own script averages the atoms' charges, and gives any maximum of the density on a bond between two like atoms of a non-metal or metalloid to those atoms.", "Electrons between the atoms, as in an electride, count as an atom's unless the density has a maximum there."], "values": {"mean_charges_e": {"Ca": 1.3, "Mg": 1.34, "In": -0.66}, "mean_basin_volumes_Å3": {"Ca": 15.4, "Mg": 10.4, "In": 32.0}}, "structure": {"cell": {"a": 8.735, "c": 3.527}, "sites": [["Ca", "2c", "1/3", "2/3", 0], ["Mg", "1a", 0, 0, 0], ["In", "6k", 0.3295, 0, 0.5]], "relaxed_in": "r²SCAN", "starting_structure": "a calculated one from the Alexandria database"}, "ground_state": {"method": "r²SCAN", "program": "our DFT code", "energy_above_hull_meV_per_atom": 93, "magnetic_order": "none"}, "run_times": {"this_property": ["Our DFT code, r²SCAN single point with Bader charges (9 atoms, 504 k-points): 35 s on 4 vCPUs (Intel Xeon)."]}}